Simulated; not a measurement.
{"formula": "NaSr2WO6", "space_group": "P2_1/c", "property": "electric field gradients and quadrupole couplings", "method": {"name": "r²SCAN", "program": "dft", "known_error": "In our tests on 74 crystals, none a known magnet or with a U, 83 quadrupole couplings lay typically 10% from the measured ones, but small ones can be far off, and in four salts with nearly degenerate d orbitals Fe's Mössbauer splittings were mostly 1.6 to 3 times too large."}, "notes": ["The gradients are for atoms at rest. Vzz is the tensor's principal value of largest size. A coupling is the size of eQVzz/h, for the isotope's tabulated quadrupole moment Q (Stone, IAEA, INDC(NDS)-0833, 2021). A site's number counts its element's sites in the structure's order.", "Spin–orbit coupling is left out, which can move the gradients at and beside W. In our tests it moved some heavy elements' by next to nothing, and Bi's in Bi₂Se₃ by over half.", "We haven't compared a gradient at W with measurement, so the known error doesn't cover it.", "The gradients are those of the magnetic state, whose order, uneven filling of the orbitals or slight distortion can give a site a gradient or an asymmetry that the structure's symmetry forbids. Where it makes a site's atoms differ, the largest is given. An NQR line leaves out the hyperfine field of that order, which would split it.", "The remaining notes are on the crystal's structure and ground state.", "Without a U, r²SCAN can turn an insulating oxide or halide with moments into a metal.", "r²SCAN can give a metal moments that are too large, or that the real one lacks, and can choose the wrong order."], "caution": "Some of these results are doubtful; see the notes after them.", "values": {"sites": {"Na": {"Vzz_1e21_V_per_m2": -0.49, "asymmetry": 0.97, "isotope": "23Na", "quadrupole_coupling_size_MHz": 1.24, "highest_NQR_line_MHz": 0.712}, "Sr": {"Vzz_1e21_V_per_m2": -3.55, "asymmetry": 0.18, "isotope": "87Sr", "quadrupole_coupling_size_MHz": 26.2, "highest_NQR_line_MHz": 4.36}, "W": {"Vzz_1e21_V_per_m2": 8.66, "asymmetry": 0.73}, "O1": {"Vzz_1e21_V_per_m2": 0.87, "asymmetry": 0.89, "isotope": "17O", "quadrupole_coupling_size_MHz": 0.537, "highest_NQR_line_MHz": 0.145}, "O2": {"Vzz_1e21_V_per_m2": 6.95, "asymmetry": 0.21, "isotope": "17O", "quadrupole_coupling_size_MHz": 4.3, "highest_NQR_line_MHz": 1.28}, "O3": {"Vzz_1e21_V_per_m2": 6.7, "asymmetry": 0.18, "isotope": "17O", "quadrupole_coupling_size_MHz": 4.15, "highest_NQR_line_MHz": 1.24}}}, "structure": {"cell": {"a": 5.73, "b": 5.989, "c": 9.822, "beta": 124.43}, "sites": [["Na", "2a", 0, 0, 0], ["Sr", "4e", 0.2272, 0.0583, 0.7444], ["W", "2d", 0.5, 0, 0.5], ["O", "4e", 0.1898, 0.1781, 0.4594], ["O", "4e", 0.2716, 0.7354, 0.4468], ["O", "4e", 0.3675, 0.0329, 0.2735]], "relaxed_in": "r²SCAN", "starting_structure": "a calculated one from the Alexandria database"}, "ground_state": {"method": "r²SCAN", "program": "dft", "energy_above_hull_meV_per_atom": 81, "magnetic_order": "ferromagnetic", "kind_of_order_is_decided_in_this_method": false}, "notes_on_the_results": {"notes": ["At Sr, W, O1, O2 and O3, a coarser mesh of k-points may change the gradient by up to a quarter, or by 0.04 × 10²¹ V/m² where it is small.", "Where the asymmetry is near 1, Vzz's sign and axis say little.", "The remaining notes are on the crystal's structure and ground state.", "The magnetic order is undecided, since the lowest states are too close to rank with confidence."]}, "run_times": {"this_property": ["r²SCAN single point with electric field gradients, 2 runs (20 atoms, spin-polarised): 76 s (336 k-points) and 1.9 min (672 k-points) on 16 vCPUs (Intel Xeon)."]}}